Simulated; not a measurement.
{"formula": "LiBaVF6", "space_group": "C2", "property": "magnetic ordering temperature, exchange couplings and magnons", "method": {"name": "r²SCAN+U (U = 1 eV on V) fit to collinear orders' energies, with a classical Monte Carlo", "program": "The DFT code and UppASD 6.0.2", "known_error": "On oxides and fluorides with a U it was mostly too low, and came within a quarter of the measured ordering temperature for 7 of 9 in our first test but only 1 of 11 in a second, where it gave 0.1 to 2 times the measured one, and it was far too high for a ferromagnetic iodide."}, "notes": ["These values belong to the calculated collinear order, which may well not be the real one, and another order would have others.", "The couplings are from the energies of collinear orders, with the relaxed crystal held. 20 runs were made, in cells of up to 36 atoms. The k-meshes have 18 to 45 points.", "The Curie–Weiss temperature is much rougher than an ordering temperature, and can have the wrong sign where couplings compete.", "A coupling's neighbours are the number of such pairs that an atom of its first site has, on average.", "With the same couplings, quantum spins S would have mean-field and Curie–Weiss temperatures (S + 1)/S times as large as these classical ones.", "With a U the couplings and magnons may still be too strong. Classical spins order too low, which can hide that in the temperature.", "The remaining notes are on the crystal's structure and ground state.", "The crystal's structure is within 0.1 Å of space group P312.", "In our tests on five chlorides and bromides, the gap in r²SCAN with a U was up to 1.5 eV too narrow. We have tested no fluoride, whose gap may be several eV too narrow.", "r²SCAN+U can choose the wrong magnetic order, or give one to a crystal that really has none.", "With a U, an order of the d orbitals can distort a crystal far more than it really does."], "caution": "The crystal's structure or ground state is in some doubt; see the notes after the results.", "structure": {"cell": {"a": 5.276, "b": 9.073, "c": 5.577, "beta": 90.47}, "sites": [["Li", "2a", 0, 0, 0], ["Ba", "2b", 0, 0.3321, 0.5], ["V", "2a", 0, 0.6653, 0], ["F", "4c", 0.1182, 0.8275, 0.2002], ["F", "4c", 0.1823, 0.5276, 0.2011], ["F", "4c", 0.1974, 0.1479, 0.1991]], "relaxed_in": "r²SCAN+U (U = 1 eV on V)", "starting_structure": "a calculated one from the Alexandria database"}, "values": {"curie_temperature_K": 0.32, "mean_field_temperature_K": 0.4, "curie_weiss_temperature_K": 0.4, "model_keeps_the_order": true, "magnon_bandwidth_meV": 0.17, "spin_wave_stiffness_meV_Å2": 0.64, "exchange_stiffness_pJ_per_m": 0.0, "mean_spins_with_what_they_induce_μB": {"V": 2.0}, "chief_couplings": [{"pair": "V–V", "distance_Å": 5.25, "neighbours": 4, "J_meV": 0.01}, {"pair": "V–V", "distance_Å": 5.28, "neighbours": 2, "J_meV": 0.0}, {"pair": "V–V", "distance_Å": 5.58, "neighbours": 2, "J_meV": 0.0}, {"pair": "V–V", "distance_Å": 7.64, "neighbours": 6, "J_meV": 0.0}, {"pair": "V–V", "distance_Å": 7.67, "neighbours": 4, "J_meV": 0.01}, {"pair": "V–V", "distance_Å": 7.71, "neighbours": 2, "J_meV": 0.0}]}, "ground_state": {"method": "r²SCAN+U", "program": "dft", "energy_above_hull_meV_per_atom": 23, "magnetic_order": "ferromagnetic", "kind_of_order_is_decided_in_this_method": false}, "notes_on_the_results": {"notes": ["They are fitted to E = −Σ J e·e over pairs of unit vectors, so a positive J favours parallel spins. There are 7 couplings, out to 7.7 Å, which take in those of longer bonds. The fit misses the energies by 0.00 meV per spin, where those energies span 0.08 meV per spin.", "All of one atom's couplings add up to: V +0.10 meV.", "In the model this order is stable against every small turn, so no spiral, canting or other order lies lower.", "The magnons are from linear spin-wave theory without anisotropy. Their stiffness is the geometric mean of three principal values that run from 0.41 to 0.87 meV Å².", "The remaining notes are on the crystal's structure and ground state.", "The crystal's relaxation began in space group P312 with 9 atoms in the primitive cell, and didn't keep that symmetry.", "The magnetic order is undecided, since the lowest states are too close to rank with confidence."]}, "run_times": {"this_property": ["r²SCAN+U single point, 6 runs (18 atoms, spin-polarised): from 24 s to 33 s (both of those: 45 k-points) on 4 vCPUs (Intel Xeon), summing to 2.7 min.", "r²SCAN+U single point, 14 runs (spin-polarised): from 10 s (18 atoms, 36 k-points) to 39 s (36 atoms, 18 k-points) on 16 vCPUs (Intel Xeon), summing to 5.0 min.", "UppASD, classical Heisenberg Monte Carlo temperature scan with the model's ground state and spin waves (1 spin and 10 couplings per cell, supercells of some thousands of spins): 14 s on 16 vCPUs (Intel Xeon).", "Together these used 95 vCPU-minutes."]}}